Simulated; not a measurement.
{"formula": "HfTiO4", "space_group": "Cmmm", "property": "effective masses", "method": {"name": "r²SCAN without spin–orbit coupling or phonons, as the bare bands' conductivity masses, averaged over each edge's carriers at 300 K", "program": "The DFT code and BoltzTraP2 26.3.1", "known_error": "In our tests against HSE06 with spin–orbit coupling, r²SCAN's mean masses were 8% off for the electrons of 12 semiconductors and 13% off for the holes of nine, which were mostly too light."}, "notes": ["A carrier's mass is the harmonic mean over directions.", "The distance to the next band is the least at one k-point, among the states within 0.1 eV of the edge.", "Coordinates of k are in the reciprocal axes of the conventional cell.", "The remaining notes are on the crystal's structure and ground state.", "The gap in r²SCAN is typically 20 to 30% too narrow, by our tests."], "values": {"electron_mass_mₑ": 1.2, "electron_masses_by_direction_mₑ": {"along c": 0.91, "along b": 1.2, "along a": 2.0}, "electron_density_of_states_mass_mₑ": 1.4, "effective_density_of_conduction_states_at_300_K_per_cm3": 3.9e+19, "conduction_bottom_at": "zone-boundary point k = (0, 1, 0)", "distance_to_the_next_conduction_band_eV": 0.35, "hole_mass_mₑ": 2.0, "hole_masses_by_direction_mₑ": {"along b": 1.8, "along a": 2.0, "along c": 2.2}, "hole_density_of_states_mass_mₑ": 2.0, "effective_density_of_valence_states_at_300_K_per_cm3": 7.2e+19, "valence_top_at": "Γ", "distance_to_the_next_valence_band_eV": 0.41}, "structure": {"cell": {"a": 6.633, "b": 6.692, "c": 3.101}, "sites": [["Hf", "2a", 0, 0, 0], ["Ti", "2c", 0.5, 0, 0.5], ["O", "4h", 0.205, 0, 0.5], ["O", "4i", 0, 0.3129, 0]], "relaxed_in": "r²SCAN", "starting_structure": "a calculated one from the Alexandria database"}, "ground_state": {"method": "r²SCAN", "program": "dft", "energy_above_hull_meV_per_atom": 61, "magnetic_order": "none"}, "notes_on_the_results": {"notes": ["The remaining notes are on the crystal's structure and ground state.", "Another structure of this formula, one from the Materials Project in space group P1, lies 32 meV per atom below the crystal."]}, "run_times": {"this_property": ["r²SCAN single point with band energies, 5 runs (6 atoms, 128 k-points): from 9 s (bands at 320 k-points) to 13 s (bands at 142 k-points) on 4 vCPUs, summing to 54 s.", "BoltzTraP2, band interpolation and Boltzmann transport (6 atoms, 5 bands, 647 irreducible k-points): 10 s on 4 vCPUs (Intel Xeon).", "Together these used 4.3 vCPU-minutes."]}}